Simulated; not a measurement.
{"formula": "Mg2Pt9In", "space_group": "P4/mmm", "property": "relaxed structure and formation energy", "method": {"name": "r²SCAN", "program": "our DFT code", "known_error": "On alloys and other crystals with few anions or none in our tests, it missed measured formation enthalpies by 0.05 eV per atom and volumes by 1.5% on average. Its competing phases and elements may have used any of our builds. Put on one zero, their energies agreed within 0.13 meV per atom in nine of ten, but about one magnetic run in fifty ended in another state."}, "notes": ["A learned potential took the relaxation's first steps, and DFT finished it. No distortion of lower symmetry was looked for, except any that an order of spins or orbitals brings, so the crystal may be unstable against one.", "The values with spin–orbit coupling rest on a further run, with no atom moved. All the others leave it out. In our tests on six compounds, our DFT code and VASP differed by 0.01 eV per atom on average in the coupling's effect on the formation energy.", "The hull is built from a list of measured and predicted phases of these elements, in the same method. Most of those were relaxed by a learned potential and then loosely by DFT, which in a few left the potential's cell as it was.", "In our tests the cohesive energies of 22 transition metals missed by 0.4 eV per atom on average, and a compound carries its elements' errors in proportion.", "The states at the Fermi level are averaged over about 0.1 eV.", "A label such as Pt1 counts that element's sites, in the structure's order.", "The formation energy is relative to hcp Mg, fcc Pt and tetragonal In.", "Our list of phases has no other structure of this formula, so none was compared."], "structure": {"cell": {"a": 3.954, "c": 11.895}, "sites": [["Mg", "2g", 0, 0, 0.3359], ["Pt", "1c", 0.5, 0.5, 0], ["Pt", "2e", 0, 0.5, 0.5], ["Pt", "2h", 0.5, 0.5, 0.3365], ["Pt", "4i", 0, 0.5, 0.1728], ["In", "1a", 0, 0, 0]], "relaxed_in": "r²SCAN", "before_relaxation": {"source": "a calculated one from the Alexandria database", "space_group": "P4/mmm", "cell": {"a": 3.984, "c": 12.012}, "sites": [["Mg", "2g", 0, 0, 0.3358], ["Pt", "1c", 0.5, 0.5, 0], ["Pt", "2e", 0, 0.5, 0.5], ["Pt", "2h", 0.5, 0.5, 0.3366], ["Pt", "4i", 0, 0.5, 0.173], ["In", "1a", 0, 0, 0]]}}, "values": {"formation_energy_eV_per_atom": -0.56, "energy_above_hull_meV_per_atom": 2, "cohesive_energy_eV_per_atom": 5.3, "band_gap_eV": 0.0, "states_at_fermi_level_per_eV_per_atom": 0.8, "unenhanced_sommerfeld_coefficient_mJ_per_K2_per_mol_of_atoms": 1.88, "density_g_per_cm3": 17.14, "volume_Å3_per_atom": 15.5, "magnetic_order": "none", "formation_energy_with_spin_orbit_eV_per_atom": -0.525, "band_gap_with_spin_orbit_eV": 0.0, "states_at_fermi_level_with_spin_orbit_per_eV_per_atom": 0.86, "dimensions_of_bonding": 3, "is_polar": false, "nearest_neighbours_Å": {"Mg–Pt": 2.77, "Pt–Pt": 2.77, "Pt–In": 2.8}, "neighbours": {"Mg": "12 Pt (4 at 2.77, 4 at 2.78 and 4 at 2.80 Å) [cuboctahedron]", "Pt1": "4 In at 2.80 Å and 8 Pt at 2.85 Å [cuboctahedron]", "Pt2": "8 Pt (4 at 2.77 and 4 at 2.80 Å) and 4 Mg at 2.78 Å [cuboctahedron]", "Pt3": "8 Pt at 2.77 Å and 4 Mg at 2.80 Å [cuboctahedron]", "Pt4": "2 Mg at 2.77 Å, 8 Pt (2 at 2.77, 4 at 2.80 and 2 at 2.85 Å) and 2 In at 2.85 Å [cuboctahedron]", "In": "12 Pt (4 at 2.80 and 8 at 2.85 Å) [cuboctahedron]"}, "shortest_distances_of_other_pairs_Å": {"Mg–Mg": 3.9, "In–In": 3.95, "Mg–In": 4.0}, "lowest_mixture_of_other_formulas": [{"formula": "MgPt3", "space_group": "Pm-3m", "share_of_atoms": 0.667, "formation_energy_eV_per_atom": -0.625, "structure_is_from": "the Materials Project"}, {"formula": "Pt3In", "space_group": "Pm-3m", "share_of_atoms": 0.333, "formation_energy_eV_per_atom": -0.433, "structure_is_from": "the Materials Project"}], "energy_above_that_mixture_meV_per_atom": 2}, "notes_on_the_results": {"notes": ["The relaxed crystal is itself among the listed phases, one from Alexandria.", "No lower state came from starting with parallel or opposed spins."]}, "run_times": {"relaxation_and_ground_state": ["The learned potential PET-MAD, first guess at the structure, which DFT may not use (12 atoms): 13 s on 4 vCPUs (AMD EPYC).", "Our DFT code, r²SCAN single point, 12 runs (12 atoms): from 10 s (243 k-points, light settings) to 17 s (243 k-points, spin-polarised, light settings) on 4 vCPUs (AMD EPYC), summing to 3.0 min.", "Our DFT code, r²SCAN single point, 2 runs (12 atoms, 243 k-points, spin-polarised, light settings): 9 to 18 s each on 16 vCPUs (AMD EPYC).", "Our DFT code, r²SCAN relaxation, 2 runs (12 atoms, 4 steps): 8 s (196 k-points) and 12 s (486 k-points) on 16 vCPUs (AMD EPYC).", "Our DFT code, r²SCAN single point with band energies (12 atoms, 256 k-points, bands at 126 k-points): 12 s on 16 vCPUs (AMD EPYC).", "Our DFT code, r²SCAN single point with density of states (12 atoms, 128 k-points, 1,024-point k-mesh for the density of states): 10 s on 16 vCPUs (AMD EPYC).", "Our DFT code, r²SCAN+SOC single point with density of states (12 atoms, 128 k-points, 1,024-point k-mesh for the density of states): 32 s on 16 vCPUs (AMD EPYC).", "Together these used 40 vCPU-minutes."]}}